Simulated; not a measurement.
{"formula": "Ta2Mn3Os", "space_group": "R-3m", "property": "electric field gradients and quadrupole couplings", "method": {"name": "r²SCAN", "program": "dft", "known_error": "In our tests on 74 crystals, none a known magnet or with a U, 83 quadrupole couplings lay typically 10% from the measured ones, but small ones can be far off, and in four salts with nearly degenerate d orbitals Fe's Mössbauer splittings were mostly 1.6 to 3 times too large."}, "notes": ["The gradients are for atoms at rest. Vzz is the tensor's principal value of largest size. A coupling is the size of eQVzz/h, for the isotope's tabulated quadrupole moment Q (Stone, IAEA, INDC(NDS)-0833, 2021). The gradients are calculated with harder PAW data than usual, which can change the gradients at elements other than Os by about a tenth.", "Spin–orbit coupling is left out, which can move the gradients at and beside Ta and Os. In our tests it moved some heavy elements' by next to nothing, and Bi's in Bi₂Se₃ by over half.", "The gradients are those of the magnetic state, whose order, uneven filling of the orbitals or slight distortion can give a site a gradient or an asymmetry that the structure's symmetry forbids. Where it makes a site's atoms differ, the largest is given. An NQR line leaves out the hyperfine field of that order, which would split it.", "The remaining notes are on the crystal's structure and ground state.", "r²SCAN can give a metal moments that are too large, or that the real one lacks, and can choose the wrong order."], "caution": "Some of these results are doubtful; see the notes after them.", "values": {"sites": {"Ta": {"Vzz_1e21_V_per_m2": 2.58, "asymmetry": 0.0, "isotope": "181Ta", "quadrupole_coupling_size_MHz": 198, "highest_NQR_line_MHz": 42.4}, "Mn": {"Vzz_1e21_V_per_m2": -2.38, "asymmetry": 0.31, "isotope": "55Mn", "quadrupole_coupling_size_MHz": 19.0, "highest_NQR_line_MHz": 5.6}}}, "structure": {"cell": {"a": 4.977, "c": 12.084}, "sites": [["Ta", "6c", 0, 0, 0.3757], ["Mn", "9d", 0.5, 0, 0.5], ["Os", "3a", 0, 0, 0]], "relaxed_in": "r²SCAN", "starting_structure": "a calculated one from the Alexandria database"}, "ground_state": {"method": "r²SCAN", "program": "dft", "energy_above_hull_meV_per_atom": 29, "magnetic_order": "antiferromagnetic"}, "notes_on_the_results": {"notes": ["At Os, a coarser mesh of k-points changes the gradient by 13%.", "By Löwdin's projections, Os's d orbitals hold 7.02 electrons, and dxy + dx²−y² − (dxz + dyz)/2 − dz² is −0.03, with z along the axis of Vzz. These counts move charge from anions to cations, so they compare only between sites with like neighbours, and to about 0.03 electron. A positive imbalance makes Vzz more positive, but uneven p orbitals, which aren't counted, often outweigh it.", "At Ta and Mn, a coarser mesh of k-points may change the gradient by up to a quarter, or by 0.04 × 10²¹ V/m² where it is small.", "The remaining notes are on the crystal's structure and ground state.", "The crystal's relaxation began in space group C2/m with 6 atoms in the primitive cell, and ended within 0.03 Å of the higher symmetry of space group R-3m.", "The crystal lies 29 meV per atom above another structure of this formula, one built by analogy with a form of Ta₂Mn₃Ru, in space group P6_3/mmc."]}, "run_times": {"this_property": ["r²SCAN single point with electric field gradients, 2 runs (12 atoms, spin-polarised, 800 eV cutoff): 36 s (500 k-points) and 40 s (1,323 k-points) on 16 vCPUs.", "r²SCAN single point (12 atoms, 500 k-points, spin-polarised): 31 s on 16 vCPUs (Intel Xeon).", "Together these used 29 vCPU-minutes."]}}